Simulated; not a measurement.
{"material": "amorphous In₉₁W₉ oxide", "family": "amorphous oxide semiconductors", "design": {"base": "In", "second": "W", "second_percent": 9, "third": null, "third_percent": 0, "fourth": null, "fourth_percent": 0}, "nominal_atomic_percent": {"In": 34.54, "O": 62.05, "W": 3.42}, "method": "One cell of this glass, which learned potentials quenched from the melt and DFT then relaxed. One cell's values scatter about the glass's. Springs kept the hot anions from pairing. So fast a quench leaves more disorder than a real glass has, and the composition may really crystallise or unmix. VASP then calculated the cells in r²SCAN+rVV10 at one k-point, without spin. A cell counts as relaxed if no force is over 0.15 eV/Å. A learned potential proposes how the ions follow a strain or a field, and directions in which it slides are pinned. That can leave one cell's modulus a fifth too high. The moduli are Voigt's averages, an upper bound. Neighbours are counted within 1.32 times the cation's usual distance to its three nearest anions, and their means are over the cations. The mean bond length averages each kind of bond's median. The formation energy is from the elements' crystals and molecules, whose runs had their own cutoff and k-meshes, with no correction. The electrons' responses are plain r²SCAN's. ε∞ is from our DFT code, by perturbation theory on a 3×3×3 mesh, with the cells as VASP had relaxed them. The ions' part of κ is VASP's, with Born charges from a finite field at one k-point. The spectrum is VASP's, of independent electrons on a 3×3×3 mesh, with the empty bands raised by HSE06's shift. Tauc's line is fitted where α is 30,000 to 200,000 per cm, and no gap is given where it ends well below the cells' lowest transitions. The index is at 633 nm, from our DFT code's ε∞, with that spectrum's dispersion.", "check_against_measurements": {"summary": "Against measurements on dense films and bulk glasses of oxides and oxynitrides, this method's mean error, and its root-mean-square error in a change, were: density 1% low and 5% (45 cases); Young's modulus 18% low and 21% (29 cases); index 1% high and 3% (34 cases); dielectric constant κ 3% low and 37% (76 cases); Tauc gap 13% low and 23% (31 cases, and 1 with no value). Over amorphous materials of all sorts, they were 1% high and 2% for 50 bond lengths, and 1% high and 13% for 53 coordination numbers. No formation energy or thermal conductivity was compared. Those cases had ε∞ from VASP's finite field at one k-point, so the index and κ with our DFT code's ε∞ haven't been compared with measurements.", "properties": {"density": {"bar": "met", "least_change_taken_as_resolved": "12%"}, "Young's modulus": {"bar": "missed, with an error in a change of 21% (23% among films), against a bar of 11% and 64% for predicting no change", "least_change_taken_as_resolved": "26%"}, "refractive index": {"bar": "missed, with an error in a change of 4.1% among films, against a bar of 3.5% and 19% for predicting no change", "least_change_taken_as_resolved": "7%"}, "dielectric constant κ": {"bar": "missed, with an error in a change of 37% (45% among films), against a bar of 15% and 90% for predicting no change", "least_change_taken_as_resolved": "57%"}, "mean bond length": {"bar": "missed, with an error in a change of 2.7% among films, against a bar of 2% and 22% for predicting no change", "least_change_taken_as_resolved": "4%"}, "mean coordination number": {"bar": "missed, with an error in a change of 13% (15% among films), against a bar of 10% and 69% for predicting no change", "least_change_taken_as_resolved": "17%"}}}, "atoms_in_the_cell": {"In": 34, "O": 60, "W": 3}, "density_g_per_cm3": 7.045, "youngs_modulus_gpa": 104.748, "mean_coordination": 5.703, "mean_bond_length_angstrom": 2.14, "formation_energy_ev_per_atom": -1.84, "static_dielectric_constant": 20.198, "refractive_index": 2.201, "tauc_gap_ev": 2.667, "bulk_modulus_gpa": 109.178, "shear_modulus_gpa": 39.082, "electronic_dielectric_constant": 4.564, "hse06_gap_between_levels_at_gamma_ev": 2.454, "failures": [], "structure_from_the_learned_potential": {"cubic_cell_side_angstrom": 10.866, "positions_angstrom": {"In": [[4.555, 3.936, 5.491], [9.757, 10.695, 2.781], [6.917, 2.793, 7.656], [6.545, 4.085, 0.656], [4.125, 3.112, 2.236], [9.644, 6.682, 10.192], [9.663, 3.234, 5.656], [1.0, 7.682, 2.223], [1.285, 2.238, 3.243], [10.371, 10.041, 10.489], [6.612, 5.532, 3.752], [4.608, 0.278, 5.808], [9.515, 7.654, 4.478], [1.289, 5.193, 4.369], [7.996, 5.742, 6.793], [4.096, 6.849, 1.98], [4.492, 4.58, 8.605], [9.763, 3.107, 9.502], [9.759, 4.358, 2.081], [3.459, 7.496, 5.284], [6.593, 8.925, 4.868], [1.419, 5.246, 7.672], [7.042, 8.876, 1.72], [4.535, 1.351, 10.109], [6.548, 10.176, 8.44], [1.662, 4.436, 0.003], [7.001, 1.862, 4.234], [1.478, 1.414, 0.091], [0.024, 8.264, 7.445], [1.992, 7.552, 10.175], [1.704, 2.282, 7.355], [7.534, 1.139, 0.69], [2.687, 10.271, 7.999], [1.251, 10.169, 4.972]], "O": [[1.865, 8.911, 6.545], [2.931, 9.708, 3.706], [7.804, 5.037, 2.061], [4.742, 8.954, 5.85], [5.668, 3.401, 3.717], [4.665, 0.03, 7.977], [9.569, 9.657, 8.515], [9.945, 6.724, 6.323], [10.045, 9.673, 5.949], [3.23, 3.794, 7.129], [7.537, 7.022, 5.111], [8.605, 10.188, 0.939], [5.682, 2.186, 1.082], [5.923, 8.114, 8.481], [8.358, 1.516, 2.662], [0.688, 3.788, 6.252], [6.222, 10.834, 10.352], [3.213, 0.085, 0.29], [2.467, 1.261, 8.996], [5.902, 7.582, 2.939], [5.677, 2.137, 6.091], [8.821, 3.754, 7.697], [10.825, 8.048, 0.38], [5.286, 7.728, 0.239], [5.197, 10.073, 1.969], [5.987, 0.048, 4.314], [10.444, 1.249, 10.097], [0.625, 10.767, 1.395], [3.121, 2.929, 0.261], [2.742, 3.668, 3.871], [2.826, 8.618, 1.31], [8.126, 2.972, 10.755], [8.26, 9.156, 3.469], [0.409, 6.725, 8.828], [10.661, 1.12, 7.276], [0.16, 0.856, 4.184], [7.864, 7.648, 0.161], [1.411, 9.287, 9.267], [8.61, 1.379, 5.665], [3.116, 1.201, 2.653], [7.997, 0.991, 8.269], [2.917, 5.796, 9.208], [10.228, 4.873, 0.061], [2.553, 0.705, 6.115], [1.972, 6.261, 6.005], [2.547, 6.857, 3.468], [5.532, 2.89, 9.209], [4.901, 4.994, 1.644], [4.795, 5.873, 4.818], [5.959, 5.425, 9.933], [10.648, 3.671, 3.829], [0.91, 3.653, 9.019], [7.956, 4.282, 5.105], [7.524, 9.904, 6.619], [0.105, 8.953, 3.594], [10.573, 6.218, 3.153], [0.682, 3.055, 1.394], [6.049, 4.754, 7.164], [8.095, 6.561, 8.798], [2.11, 6.214, 0.923]], "W": [[3.469, 10.285, 2.029], [6.474, 7.152, 9.868], [9.178, 0.119, 7.001]]}}, "structure_relaxed_by_dft": {"cubic_cell_side_angstrom": 10.847, "positions_angstrom": {"In": [[4.536, 3.943, 5.475], [9.743, 10.684, 2.786], [6.9, 2.787, 7.639], [6.532, 4.074, 0.651], [4.117, 3.101, 2.231], [9.619, 6.677, 10.194], [9.651, 3.214, 5.639], [0.995, 7.673, 2.224], [1.284, 2.232, 3.242], [10.365, 10.021, 10.476], [6.601, 5.533, 3.742], [4.609, 0.287, 5.796], [9.494, 7.638, 4.465], [1.283, 5.192, 4.367], [7.98, 5.726, 6.777], [4.092, 6.835, 1.977], [4.479, 4.568, 8.602], [9.75, 3.108, 9.483], [9.738, 4.344, 2.078], [3.456, 7.497, 5.269], [6.575, 8.911, 4.842], [1.409, 5.245, 7.66], [7.033, 8.873, 1.709], [4.546, 1.33, 10.092], [6.545, 10.128, 8.434], [1.663, 4.427, 0.007], [6.992, 1.881, 4.21], [1.48, 1.409, 0.088], [0.021, 8.241, 7.435], [1.995, 7.544, 10.169], [1.707, 2.277, 7.342], [7.54, 1.138, 0.686], [2.698, 10.247, 7.993], [1.249, 10.156, 4.971]], "O": [[1.863, 8.898, 6.549], [2.921, 9.663, 3.717], [7.79, 5.023, 2.056], [4.737, 8.955, 5.85], [5.652, 3.411, 3.7], [4.675, 0.04, 7.98], [9.541, 9.629, 8.505], [9.938, 6.695, 6.31], [10.028, 9.645, 5.937], [3.22, 3.793, 7.123], [7.526, 7.012, 5.11], [8.615, 10.177, 0.943], [5.682, 2.166, 1.087], [5.866, 8.091, 8.447], [8.372, 1.543, 2.645], [0.687, 3.783, 6.242], [6.238, 10.782, 10.351], [3.216, 0.092, 0.296], [2.462, 1.248, 8.98], [5.897, 7.571, 2.935], [5.661, 2.139, 6.075], [8.808, 3.752, 7.677], [10.808, 8.041, 0.386], [5.264, 7.707, 0.231], [5.176, 10.047, 1.96], [5.987, 0.059, 4.291], [10.417, 1.244, 10.09], [0.656, 10.748, 1.415], [3.131, 2.928, 0.255], [2.741, 3.67, 3.874], [2.817, 8.599, 1.297], [8.099, 2.965, 10.707], [8.251, 9.148, 3.459], [0.402, 6.714, 8.831], [10.649, 1.119, 7.252], [0.147, 0.862, 4.195], [7.835, 7.637, 0.165], [1.415, 9.284, 9.268], [8.589, 1.365, 5.643], [3.109, 1.199, 2.67], [7.976, 0.982, 8.248], [2.915, 5.807, 9.187], [10.207, 4.861, 0.064], [2.553, 0.711, 6.093], [1.973, 6.263, 6.001], [2.538, 6.839, 3.463], [5.522, 2.88, 9.197], [4.882, 4.982, 1.626], [4.788, 5.883, 4.81], [5.951, 5.405, 9.917], [10.635, 3.665, 3.821], [0.914, 3.643, 9.006], [7.935, 4.257, 5.078], [7.512, 9.875, 6.597], [0.106, 8.941, 3.595], [10.541, 6.211, 3.144], [0.68, 3.041, 1.389], [6.034, 4.752, 7.152], [8.074, 6.581, 8.775], [2.099, 6.195, 0.933]], "W": [[3.446, 10.263, 2.031], [6.454, 7.136, 9.832], [9.155, 0.111, 6.983]]}}, "run_times": ["melt and quench on the learned potential PET-MAD-S 1.6, 2 runs (97 to 101 atoms): 2,537 to 6,902 s each on 16 vCPUs (AMD EPYC, Intel Xeon).", "melt and quench on the learned potential PET-MAD-S 1.6 (97 atoms): 5,518 s on 4 vCPUs (Intel Xeon).", "r²SCAN response to a field in our DFT code, 4 runs (97 to 101 atoms): 29 to 45 s each on one H100."]}